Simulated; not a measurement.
{"material": "Sr₀.₅Pb₀.₅SnO₃/Sr₀.₅Ca₀.₅ZrO₃ on Sr₀.₅Ca₀.₅ZrO₃(001)", "family": "junctions of perovskite oxides", "design": {"substrate": "Sr0.5Ca0.5ZrO3", "face": "001", "first": "Sr0.5Pb0.5SnO3", "second": "Sr0.5Ca0.5ZrO3"}, "junction": "Sr₀.₅Pb₀.₅SnO₃/Sr₀.₅Ca₀.₅ZrO₃ on Sr₀.₅Ca₀.₅ZrO₃(001)", "structure": "perovskite", "substrate": "Sr₀.₅Ca₀.₅ZrO₃", "face": "(001)", "method": {"program": "dft", "version": "0.2.0 for most permittivities and relaxations of superlattices", "settings": "PAW at 520 eV. Each layer is relaxed in r²SCAN as a strained bulk crystal. Its band edges are those of a dielectric-dependent hybrid, which is PBE0 with its share of exact exchange set once to the inverse of the layer's electronic permittivity in r²SCAN. r²SCAN adds the shifts from a finer k-mesh and from spin–orbit coupling. The potentials at the atoms of an r²SCAN superlattice line up the two layers, whose middles are held while the interfaces relax, and the barriers are the mean of its two interfaces'."}, "check_against_measurements": {"summary": "The barrier for holes was compared with five measured junctions (Schafranek et al., 2011; Treske et al., 2015; Baniecki et al., 2017; Kim et al., 2019; Hoffmann et al., 2026), which are too few for a verdict. Two of the five are photoemission values that their authors think 0.3 and 0.4 eV too small, and two more junctions were left out since laboratories disagree. Its mean error was 0.58 eV in a value, more than the measured values' mean size of 0.34 eV, and 0.43 eV in a change between two junctions, which beats predicting no change (0.73 eV) only through one of the five. Two barriers calculated as 1.1 eV were measured as 0.16 and 0.30 eV, and one calculated as −0.54 eV as 0.15 eV. HSE06, which hadn't been chosen beforehand, did better on the same five, with 0.37 eV in a value and 0.16 eV in a change. The barrier for electrons did worse than predicting no change, with a mean error of 1.2 eV on six junctions, whose values were derived from valence offsets and gaps, or from tunnelling fits that their authors call underestimates (Kim et al., 2017 and 2019; Cho et al., 2021). Alloys and the gaps are unchecked.", "properties": {"barrier for holes": {"bar": "missed, with too few cases, an error in a change of 0.43 eV, against a bar of 0.35 and 0.73 for predicting no change, and an error in a value of 0.58 eV, against a bar of 0.17", "least_change_taken_as_resolved": "0.75 eV"}}, "failed": {"barrier for electrons": "an error in a change of 0.83 eV, against a bar of 0.13 and 0.27 for predicting no change"}}, "warnings": "An alloy is one small ordered cell, the interfaces are undoped, and the atoms don't vibrate. Whether a layer could be grown, or would relax its strain, separate or take another structure, is untested. Each bulk layer keeps a centre of inversion, so a ferroelectric is calculated unpolarised. The superlattice's free planes can polarise. In five junctions with a titanate, barring their moves in the plane changed the r²SCAN line-up by up to 0.05 eV. Relaxed in the DFT code's r²SCAN, eleven alloys' lattice constants lay from 0.1% below to 0.8% above the interpolated ones, so an alloy's strains can be out by that much. Two B cations in equal amounts are in rock-salt order, whose gap may be far from a random alloy's. The layers share an AO plane at one interface and a BO₂ plane at the other, and the barriers are the mean of the two. Those planes leave no charge even where the cations' valences differ, so any electron gas is left out.", "definitions": "The barrier for electrons is the second layer's conduction edge less the first's, and that for holes is the first's valence edge less the second's. Of the four methods, the last is the result, and the only one that the check against measurements speaks of. The substrate only sets the lattice in the plane. Strain is positive under tension, against a lattice that in an alloy is interpolated linearly between calculated ones.", "barriers_from_the_first_layer_into_the_second_eV": {"r²SCAN": {"electrons": 1.458, "holes": 0.681}, "HSE06": {"electrons": 1.649, "holes": 0.852}, "dielectric-dependent hybrid": {"electrons": 1.741, "holes": 0.98}, "that hybrid with spin–orbit coupling": {"electrons": 1.75, "holes": 0.963}}, "calculated_alignment": "straddling (type I)", "layers": [{"material": "Sr₀.₅Pb₀.₅SnO₃", "is_an_ordered_model_of_an_alloy": true, "strains_along_the_cell_vectors_in_the_plane_percent": [0.02, 0.02], "principal_strains_in_the_plane_percent": [0.02, 0.02], "strain_along_the_growth_percent": -0.06, "mean_bonds_A": {"Sn–O": 2.064}, "mean_B_O_B_angles_degrees": {"in the plane": 159.1, "across the plane": 158.7}, "electronic_permittivity_r2scan": 4.73, "share_of_exact_exchange": 0.211, "orbitals_of_the_edges_r2scan": {"valence": {"O 2p": 0.749, "Sn 5p": 0.009, "Pb 6s": 0.234}, "conduction": {"O 2s": 0.147, "O 2p": 0.262, "Sn 5s": 0.53, "Sr 5s": 0.016, "Pb 6s": 0.041}}, "gap_eV": {"r²SCAN": 2.226, "HSE06": 2.909, "dielectric-dependent hybrid": 3.303, "that hybrid with spin–orbit coupling": 3.289}, "structure_before_relaxing_A": {"symbols": ["O", "O", "O", "O", "O", "O", "O", "O", "O", "O", "O", "O", "Sn", "Sn", "Sn", "Sn", "Sr", "Pb", "Sr", "Pb"], "cell": [[5.742, 0.0, 0.0], [0.0, 5.742, 0.0], [0.0, 0.0, 8.118152]], "positions": [[1.29195, 1.57905, -0.202954], [4.16295, 1.29195, 0.202954], [1.57905, 4.45005, -0.202954], [4.45005, 4.16295, 0.202954], [0.2871, 0.0, 2.029538], [2.5839, 2.871, 2.029538], [1.29195, 1.57905, 4.26203], [4.16295, 1.29195, 3.856122], [1.57905, 4.45005, 4.26203], [4.45005, 4.16295, 3.856122], [-0.2871, 0.0, 6.088614], [3.1581, 2.871, 6.088614], [0.0, 0.0, 0.0], [2.871, 2.871, 0.0], [0.0, 0.0, 4.059076], [2.871, 2.871, 4.059076], [2.871, 0.0, 2.029538], [0.0, 2.871, 2.029538], [2.871, 0.0, 6.088614], [0.0, 2.871, 6.088614]]}, "structure_after_relaxing_A": {"symbols": ["O", "O", "O", "O", "O", "O", "O", "O", "O", "O", "O", "O", "Sn", "Sn", "Sn", "Sn", "Sr", "Pb", "Sr", "Pb"], "cell": [[5.742, 0.0, 0.0], [0.0, 5.742, 0.0], [0.0, 0.0, 8.113905]], "positions": [[1.288042, 1.582094, 7.798759], [4.113408, 1.246588, 0.254096], [1.628592, 4.495412, 7.859809], [4.453958, 4.159906, 0.315147], [0.379391, 0.06655, 2.028476], [2.495674, 2.912985, 2.028476], [1.288042, 1.582094, 4.372099], [4.113408, 1.246588, 3.802857], [1.628592, 4.495412, 4.311049], [4.453958, 4.159906, 3.741806], [5.362609, -0.06655, 6.085429], [3.246326, 2.829015, 6.085429], [0.0, 0.0, -0.0], [2.871, 2.871, -0.0], [0.0, 0.0, 4.056953], [2.871, 2.871, 4.056953], [2.896712, -0.130683, 2.028476], [-0.043448, 2.775677, 2.028476], [2.845288, 0.130683, 6.085429], [0.043448, 2.966323, 6.085429]]}}, {"material": "Sr₀.₅Ca₀.₅ZrO₃", "is_an_ordered_model_of_an_alloy": true, "strains_along_the_cell_vectors_in_the_plane_percent": [0.0, 0.0], "principal_strains_in_the_plane_percent": [0.0, 0.0], "strain_along_the_growth_percent": 0.19, "mean_bonds_A": {"Zr–O": 2.101}, "mean_B_O_B_angles_degrees": {"in the plane": 150.5, "across the plane": 150.3}, "electronic_permittivity_r2scan": 4.26, "share_of_exact_exchange": 0.235, "orbitals_of_the_edges_r2scan": {"valence": {"O 2p": 0.975, "Ca 4s": 0.006}, "conduction": {"O 2p": 0.031, "Zr 4d": 0.968}}, "gap_eV": {"r²SCAN": 4.365, "HSE06": 5.409, "dielectric-dependent hybrid": 6.024, "that hybrid with spin–orbit coupling": 6.002}, "structure_before_relaxing_A": {"symbols": ["O", "O", "O", "O", "O", "O", "O", "O", "O", "O", "O", "O", "Zr", "Zr", "Zr", "Zr", "Sr", "Ca", "Sr", "Ca"], "cell": [[5.742, 0.0, 0.0], [0.0, 5.742, 0.0], [0.0, 0.0, 8.12]], "positions": [[1.29195, 1.57905, -0.20301], [4.16295, 1.29195, 0.20301], [1.57905, 4.45005, -0.20301], [4.45005, 4.16295, 0.20301], [0.287085, 0.0, 2.03], [2.583915, 2.871, 2.03], [1.29195, 1.57905, 4.26301], [4.16295, 1.29195, 3.85699], [1.57905, 4.45005, 4.26301], [4.45005, 4.16295, 3.85699], [-0.287085, 0.0, 6.09], [3.158085, 2.871, 6.09], [0.0, 0.0, 0.0], [2.871, 2.871, 0.0], [0.0, 0.0, 4.06], [2.871, 2.871, 4.06], [2.871, 0.0, 2.03], [0.0, 2.871, 2.03], [2.871, 0.0, 6.09], [0.0, 2.871, 6.09]]}, "structure_after_relaxing_A": {"symbols": ["O", "O", "O", "O", "O", "O", "O", "O", "O", "O", "O", "O", "Zr", "Zr", "Zr", "Zr", "Sr", "Ca", "Sr", "Ca"], "cell": [[5.742, 0.0, 0.0], [0.0, 5.742, 0.0], [0.0, 0.0, 8.13526]], "positions": [[1.158701, 1.713697, 7.690442], [4.039249, 1.169483, 0.29071], [1.702751, 4.572517, 7.84455], [4.583299, 4.028303, 0.444819], [0.442352, 0.276842, 2.033815], [2.318331, 2.921361, 2.033815], [1.158701, 1.713697, 4.512449], [4.039249, 1.169483, 3.77692], [1.702751, 4.572517, 4.35834], [4.583299, 4.028303, 3.622812], [5.299648, -0.276842, 6.101445], [3.423669, 2.820639, 6.101445], [-0.0, 0.0, 0.0], [2.871, 2.871, 0.0], [-0.0, 0.0, 4.06763], [2.871, 2.871, 4.06763], [2.905873, -0.206083, 2.033815], [-0.030872, 2.656622, 2.033815], [2.836127, 0.206083, 6.101445], [0.030872, 3.085378, 6.101445]]}}], "superlattice": {"thicknesses_A": {"Sr₀.₅Ca₀.₅ZrO₃": 22.4, "Sr₀.₅Pb₀.₅SnO₃": 26.4}, "atoms_held": [1, 3, 6, 8, 11, 14, 17, 20, 23, 26, 29, 31, 34, 36, 39, 42, 45, 48, 51, 53, 56, 59, 63, 66, 70, 73, 76, 79, 82, 85, 89, 92, 95, 98, 102, 105, 108, 111, 115, 118], "structure_before_relaxing_A": {"symbols": ["O", "O", "O", "O", "O", "O", "O", "O", "O", "O", "O", "O", "O", "O", "O", "O", "O", "O", "O", "O", "O", "O", "O", "O", "O", "O", "O", "O", "O", "O", "O", "O", "O", "Zr", "Zr", "Zr", "Zr", "Zr", "Zr", "Zr", "Zr", "Zr", "Zr", "Zr", "Sr", "Sr", "Sr", "Ca", "Ca", "Ca", "Sr", "Sr", "Ca", "Ca", "Ca", "O", "O", "O", "O", "O", "O", "O", "O", "O", "O", "O", "O", "O", "O", "O", "O", "O", "O", "O", "O", "O", "O", "O", "O", "O", "O", "O", "O", "O", "O", "O", "O", "O", "O", "O", "O", "O", "O", "O", "Sn", "Sn", "Sn", "Sn", "Sn", "Sn", "Sn", "Sn", "Sn", "Sn", "Sn", "Sn", "Sn", "Sr", "Sr", "Sr", "Pb", "Pb", "Pb", "Sr", "Sr", "Sr", "Sr", "Pb", "Pb", "Pb"], "cell": [[5.742, 0.0, 0.0], [0.0, 5.742, 0.0], [0.0, 0.0, 48.742156]], "positions": [[1.158701, 1.713697, 48.297338], [1.158701, 1.713697, 7.690442], [1.158701, 1.713697, 15.825702], [4.039249, 1.169483, 8.42597], [4.039249, 1.169483, 16.56123], [1.702751, 4.572517, 48.451446], [1.702751, 4.572517, 7.84455], [1.702751, 4.572517, 15.97981], [4.583299, 4.028303, 8.580079], [4.583299, 4.028303, 16.715339], [0.442352, 0.276842, 2.033815], [0.442352, 0.276842, 10.169075], [0.442352, 0.276842, 18.304335], [2.318331, 2.921361, 2.033815], [2.318331, 2.921361, 10.169075], [2.318331, 2.921361, 18.304335], [1.158701, 1.713697, 4.512449], [1.158701, 1.713697, 12.647709], [1.158701, 1.713697, 20.782969], [4.039249, 1.169483, 3.77692], [4.039249, 1.169483, 11.91218], [4.039249, 1.169483, 20.04744], [1.702751, 4.572517, 4.35834], [1.702751, 4.572517, 12.4936], [1.702751, 4.572517, 20.62886], [4.583299, 4.028303, 3.622812], [4.583299, 4.028303, 11.758072], [4.583299, 4.028303, 19.893332], [5.299648, 5.465158, 6.101445], [5.299648, 5.465158, 14.236705], [3.423669, 2.820639, 6.101445], [3.423669, 2.820639, 14.236705], [3.423669, 2.820639, 22.371965], [0.0, 0.0, -0.0], [0.0, 0.0, 8.13526], [0.0, 0.0, 16.27052], [2.871, 2.871, 8.13526], [2.871, 2.871, 16.27052], [0.0, 0.0, 4.06763], [0.0, 0.0, 12.20289], [0.0, 0.0, 20.33815], [2.871, 2.871, 4.06763], [2.871, 2.871, 12.20289], [2.871, 2.871, 20.33815], [2.905873, 5.535917, 2.033815], [2.905873, 5.535917, 10.169075], [2.905873, 5.535917, 18.304335], [5.711128, 2.656622, 2.033815], [5.711128, 2.656622, 10.169075], [5.711128, 2.656622, 18.304335], [2.836127, 0.206083, 6.101445], [2.836127, 0.206083, 14.236705], [0.030872, 3.085378, 6.101445], [0.030872, 3.085378, 14.236705], [0.030872, 3.085378, 22.371965], [1.288042, 1.582094, 24.085295], [1.288042, 1.582094, 32.1992], [1.288042, 1.582094, 40.313105], [4.113408, 1.246588, 24.654537], [4.113408, 1.246588, 32.768442], [4.113408, 1.246588, 40.882347], [4.113408, 1.246588, 0.254096], [1.628592, 4.495412, 24.146345], [1.628592, 4.495412, 32.26025], [1.628592, 4.495412, 40.374155], [4.453958, 4.159906, 24.715588], [4.453958, 4.159906, 32.829493], [4.453958, 4.159906, 40.943398], [4.453958, 4.159906, 0.315147], [0.379391, 0.06655, 26.428917], [0.379391, 0.06655, 34.542822], [0.379391, 0.06655, 42.656727], [2.495674, 2.912985, 26.428917], [2.495674, 2.912985, 34.542822], [2.495674, 2.912985, 42.656727], [1.288042, 1.582094, 28.77254], [1.288042, 1.582094, 36.886445], [1.288042, 1.582094, 45.00035], [4.113408, 1.246588, 28.203298], [4.113408, 1.246588, 36.317203], [4.113408, 1.246588, 44.431108], [1.628592, 4.495412, 28.71149], [1.628592, 4.495412, 36.825395], [1.628592, 4.495412, 44.9393], [4.453958, 4.159906, 28.142247], [4.453958, 4.159906, 36.256152], [4.453958, 4.159906, 44.370057], [5.362609, 5.67545, 22.371965], [5.362609, 5.67545, 30.48587], [5.362609, 5.67545, 38.599775], [5.362609, 5.67545, 46.71368], [3.246326, 2.829015, 30.48587], [3.246326, 2.829015, 38.599775], [3.246326, 2.829015, 46.71368], [0.0, 0.0, 24.400441], [0.0, 0.0, 32.514346], [0.0, 0.0, 40.628251], [2.871, 2.871, 24.400441], [2.871, 2.871, 32.514346], [2.871, 2.871, 40.628251], [2.871, 2.871, -0.0], [0.0, 0.0, 28.457394], [0.0, 0.0, 36.571299], [0.0, 0.0, 44.685204], [2.871, 2.871, 28.457394], [2.871, 2.871, 36.571299], [2.871, 2.871, 44.685204], [2.896712, 5.611317, 26.428917], [2.896712, 5.611317, 34.542822], [2.896712, 5.611317, 42.656727], [5.698552, 2.775677, 26.428917], [5.698552, 2.775677, 34.542822], [5.698552, 2.775677, 42.656727], [2.845288, 0.130683, 22.371965], [2.845288, 0.130683, 30.48587], [2.845288, 0.130683, 38.599775], [2.845288, 0.130683, 46.71368], [0.043448, 2.966323, 30.48587], [0.043448, 2.966323, 38.599775], [0.043448, 2.966323, 46.71368]]}, "structure_after_relaxing_A": {"symbols": ["O", "O", "O", "O", "O", "O", "O", "O", "O", "O", "O", "O", "O", "O", "O", "O", "O", "O", "O", "O", "O", "O", "O", "O", "O", "O", "O", "O", "O", "O", "O", "O", "O", "Zr", "Zr", "Zr", "Zr", "Zr", "Zr", "Zr", "Zr", "Zr", "Zr", "Zr", "Sr", "Sr", "Sr", "Ca", "Ca", "Ca", "Sr", "Sr", "Ca", "Ca", "Ca", "O", "O", "O", "O", "O", "O", "O", "O", "O", "O", "O", "O", "O", "O", "O", "O", "O", "O", "O", "O", "O", "O", "O", "O", "O", "O", "O", "O", "O", "O", "O", "O", "O", "O", "O", "O", "O", "O", "O", "Sn", "Sn", "Sn", "Sn", "Sn", "Sn", "Sn", "Sn", "Sn", "Sn", "Sn", "Sn", "Sn", "Sr", "Sr", "Sr", "Pb", "Pb", "Pb", "Sr", "Sr", "Sr", "Sr", "Pb", "Pb", "Pb"], "cell": [[5.742, 0.0, 0.0], [0.0, 5.742, 0.0], [0.0, 0.0, 48.742156]], "positions": [[1.267619, 1.643947, 48.432519], [1.158701, 1.713697, 7.690442], [1.16015, 1.714968, 15.825869], [4.039249, 1.169483, 8.42597], [4.034651, 1.169713, 16.558309], [1.712398, 4.550381, 48.521148], [1.702751, 4.572517, 7.84455], [1.701248, 4.575173, 15.986538], [4.583299, 4.028303, 8.580079], [4.582889, 4.031959, 16.727883], [0.421683, 0.251576, 2.04289], [0.442352, 0.276842, 10.169075], [0.434074, 0.29022, 18.31259], [2.336387, 2.917928, 2.034772], [2.318331, 2.921361, 10.169075], [2.322892, 2.9229, 18.312473], [1.159427, 1.710289, 4.50056], [1.158701, 1.713697, 12.647709], [1.133665, 1.752254, 20.779624], [4.036798, 1.159866, 3.788223], [4.039249, 1.169483, 11.91218], [4.032853, 1.183181, 20.060724], [1.707756, 4.570648, 4.359582], [1.702751, 4.572517, 12.4936], [1.717124, 4.605251, 20.606087], [4.596224, 4.012541, 3.626514], [4.583299, 4.028303, 11.758072], [4.581141, 4.043961, 19.934664], [5.298176, 5.459202, 6.104633], [5.299648, 5.465158, 14.236705], [3.423449, 2.818715, 6.1001], [3.423669, 2.820639, 14.236705], [3.382534, 2.827412, 22.390328], [0.013801, -0.027285, 0.020262], [0.0, 0.0, 8.13526], [-0.001514, 0.006194, 16.273827], [2.871, 2.871, 8.13526], [2.871815, 2.87418, 16.273161], [-0.002691, -0.008464, 4.075046], [0.0, 0.0, 12.20289], [0.002882, 0.01799, 20.345755], [2.87732, 2.873178, 4.067502], [2.871, 2.871, 12.20289], [2.855557, 2.875886, 20.344988], [2.898611, 5.562604, 2.019952], [2.905873, 5.535917, 10.169075], [2.904649, 5.543073, 18.313961], [5.706661, 2.634706, 2.022098], [5.711128, 2.656622, 10.169075], [5.709074, 2.671308, 18.333969], [2.835949, 0.207472, 6.101027], [2.836127, 0.206083, 14.236705], [0.031867, 3.080367, 6.095061], [0.030872, 3.085378, 14.236705], [0.026203, 3.102527, 22.423148], [1.200159, 1.650726, 23.985901], [1.288042, 1.582094, 32.1992], [1.289853, 1.581317, 40.312516], [4.054109, 1.191171, 24.651835], [4.113408, 1.246588, 32.768442], [4.116992, 1.251936, 40.882517], [4.12027, 1.264789, 0.312973], [1.607869, 4.475821, 24.077178], [1.628592, 4.495412, 32.26025], [1.627262, 4.496174, 40.37178], [4.489416, 4.109067, 24.718694], [4.453958, 4.159906, 32.829493], [4.452066, 4.164107, 40.94165], [4.526635, 4.078033, 0.431933], [0.394369, 0.046902, 26.40944], [0.379391, 0.06655, 34.542822], [0.381994, 0.075103, 42.654906], [2.485083, 2.916129, 26.409988], [2.495674, 2.912985, 34.542822], [2.491835, 2.916016, 42.657366], [1.293781, 1.570173, 28.774342], [1.288042, 1.582094, 36.886445], [1.290121, 1.587996, 45.004997], [4.107993, 1.233758, 28.197644], [4.113408, 1.246588, 36.317203], [4.116652, 1.261256, 44.419377], [1.626549, 4.486154, 28.70261], [1.628592, 4.495412, 36.825395], [1.63726, 4.508824, 44.940564], [4.453189, 4.155154, 28.131662], [4.453958, 4.159906, 36.256152], [4.448421, 4.169437, 44.353591], [5.335925, 5.512415, 22.388025], [5.365784, 5.670333, 30.48088], [5.362609, 5.67545, 38.599775], [5.374008, 5.733448, 46.69922], [3.245427, 2.829682, 30.480606], [3.246326, 2.829015, 38.599775], [3.266085, 2.825549, 46.724595], [-0.012036, 0.009386, 24.386304], [0.0, 0.0, 32.514346], [0.000391, 0.00111, 40.626549], [2.86636, 2.862524, 24.375588], [2.871, 2.871, 32.514346], [2.869629, 2.873615, 40.629437], [2.87642, 2.875359, 0.039085], [0.002157, -0.00185, 28.44747], [0.0, 0.0, 36.571299], [-0.003941, -0.004903, 44.677824], [2.869565, 2.859675, 28.447491], [2.871, 2.871, 36.571299], [2.875772, 2.883893, 44.689153], [2.904225, 5.578332, 26.437744], [2.896712, 5.611317, 34.542822], [2.896657, 5.617169, 42.652636], [5.6977, 2.792143, 26.407757], [5.698552, 2.775677, 34.542822], [5.693842, 2.771062, 42.650863], [2.839098, 0.177517, 22.402852], [2.845196, 0.12439, 30.482659], [2.845288, 0.130683, 38.599775], [2.845828, 0.159152, 46.693136], [0.044225, 2.964522, 30.481673], [0.043448, 2.966323, 38.599775], [0.051061, 2.895299, 46.707494]]}}, "run_times": ["r²SCAN relaxation of a strained layer in the DFT code, 4 runs (20 atoms): 54 to 215 s each on 16 vCPUs (AMD EPYC, Intel Xeon).", "r²SCAN bands and permittivity of a strained layer in the DFT code, 2 runs (20 atoms): 98 to 102 s each on 16 vCPUs (AMD EPYC).", "r²SCAN, HSE06, dielectric-dependent hybrid and spin–orbit levels of a strained layer in the DFT code, 2 runs (20 atoms): 142 to 245 s each on 16 vCPUs (AMD EPYC, Intel Xeon).", "r²SCAN relaxation of the superlattice (120 atoms): 174 s on 16 vCPUs (AMD EPYC)."]}